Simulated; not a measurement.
{"formula": "NbVMo14", "space_group": "Cmmm", "property": "plasma frequency and Fermi velocity", "method": {"name": "r²SCAN", "program": "The DFT code and BoltzTraP2 26.3.1", "known_error": "In our tests on 28 metals, its plasma frequencies missed the measured ones by 13% in the median and were mostly too high, most of all in the magnets Fe and FeSn, at 1.7 and 2.6 times the measured."}, "notes": ["BoltzTraP2 interpolated the bands from 978 irreducible k-points. The sums over the Fermi surface are at 300 K, without spin–orbit coupling. The plasma frequency is Drude's, unscreened. All electrons are taken to have one mean free path λ, which isn't calculated. Correlations that make electrons heavier are left out."], "structure": {"cell": {"a": 6.295, "b": 8.911, "c": 8.906}, "sites": [["Nb", "2a", 0, 0, 0], ["V", "2b", 0.5, 0, 0], ["Mo", "2c", 0.5, 0, 0.5], ["Mo", "2d", 0, 0, 0.5], ["Mo", "4e", 0.25, 0.25, 0], ["Mo", "4f", 0.25, 0.25, 0.5], ["Mo", "8n", 0, 0.2511, 0.2495], ["Mo", "8o", 0.2523, 0, 0.251]], "relaxed_in": "r²SCAN", "starting_structure": "a calculated one from the Alexandria database"}, "values": {"plasma_frequency_eV": 7.51, "rms_fermi_velocity_1e5_m_per_s": 8.24, "resistivity_times_mean_free_path_1e-16_ohm_m2": 7.63, "lowest_plasma_frequency_eV": 7.07, "highest_plasma_frequency_eV": 7.73, "resistivity_times_mean_free_path_along_best_axis_1e-16_ohm_m2": 7.27, "resistivity_times_mean_free_path_along_worst_axis_1e-16_ohm_m2": 8.36}, "ground_state": {"method": "r²SCAN", "program": "dft", "energy_above_hull_meV_per_atom": 5, "magnetic_order": "none"}, "notes_on_the_results": {"notes": ["The plasma frequency is 7.73 eV along a, 7.71 along b and 7.07 along c, with a root mean square of 7.51. On their own k-mesh, these sums have 0.50 states per eV and atom at the Fermi level.", "The resistivity times λ is 7.27 × 10⁻¹⁶ Ω m² along a, 7.34 along b and 8.36 along c, with a harmonic mean of 7.63."]}, "run_times": {"this_property": ["r²SCAN single point with band energies, 8 runs (16 atoms, 245 k-points): from 14 s (bands at 64 k-points) to 49 s (bands at 320 k-points) on 16 vCPUs (AMD EPYC), summing to 4.9 min.", "BoltzTraP2, band interpolation and Boltzmann transport, 4 runs (16 atoms): from 12 s (19 bands, 64 irreducible k-points) to 26 s (22 bands, 389 irreducible k-points) on 4 vCPUs (AMD EPYC), summing to 85 s.", "Together these used 84 vCPU-minutes."]}}